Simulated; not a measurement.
{"formula": "Bi2ZnTiO6", "space_group": "P4mm", "property": "spin–orbit splittings at the band edges", "method": {"name": "r²SCAN with spin–orbit coupling", "program": "dft", "known_error": "In our tests on 11 semiconductors with no atom heavier than tellurium, r²SCAN's split-off energies were typically 5% under the measured ones (in Carrier and Wei, arXiv:cond-mat/0403409), while its gaps are usually too narrow, and its spin splittings have had only one test against measurement (Sakano et al., arXiv:1205.3005)."}, "notes": ["The bands, and so the gap, were made self-consistent with spin–orbit coupling, with no atom moved.", "Coordinates of k are in the reciprocal axes of the conventional cell.", "The remaining notes are on the crystal's structure and ground state.", "The gap in r²SCAN+rVV10 is typically 20 to 30% too narrow, by our tests.", "With spin–orbit coupling a gap in r²SCAN+rVV10 is usually too narrow, so it needn't be nearer the real one than the gap without."], "caution": "Some of these results are doubtful; see the notes after them.", "values": {"r²SCAN_gap_without_the_coupling_eV": 1.16, "r²SCAN_gap_with_the_coupling_eV": 0.96, "valence_top_at": "M", "conduction_bottom_at": "near k = (0.01, 0.01, 0)", "valence_spin_splitting_meV": 0, "valence_spin_splitting_coefficient_α_eV_Å": "under 0.05", "conduction_spin_splitting_meV": 20, "conduction_spin_splitting_coefficient_α_eV_Å": 0.39}, "structure": {"cell": {"a": 3.748, "c": 9.48}, "sites": [["Bi", "1a", 0, 0, 0], ["Bi", "1a", 0, 0, 0.468], ["Zn", "1b", 0.5, 0.5, 0.2083], ["Ti", "1b", 0.5, 0.5, 0.6852], ["O", "1b", 0.5, 0.5, 0.4124], ["O", "1b", 0.5, 0.5, 0.8644], ["O", "2c", 0.5, 0, 0.1252], ["O", "2c", 0.5, 0, 0.6244]], "relaxed_in": "r²SCAN+rVV10", "starting_structure": "a calculated one from the Materials Project"}, "ground_state": {"method": "r²SCAN+rVV10", "program": "dft", "energy_above_hull_meV_per_atom": 69, "magnetic_order": "none"}, "notes_on_the_results": {"notes": ["r²SCAN's gap with the coupling, 0.96 eV, is well under HSE06's with spin–orbit coupling, 1.95, which can make the spin splittings many times too large.", "Without the coupling, neither edge is a threefold level that lies clear of the other bands, so no split-off energy is given.", "Spins at the valence edge: the band's two branches lie within 1 meV of each other. Near M they have no splitting that is linear in k, or one with a coefficient under 0.05 eV Å. The fit gives about 0.035, which is too small to be resolved here.", "Spins at the conduction edge: the band's two branches lie 20 meV apart. The edge lies 0.026 Å⁻¹ from Γ, where time reversal makes them meet, and 4.3 meV lower than the band there. Near Γ they part by 2αk, with a linear coefficient α of 0.39 eV Å across [0 0 1] and next to nothing along it. The spins circle round the point at right angles to k, in Rashba's pattern. Their component along any one axis makes up at most 50% of their squared length, with each direction of k weighted by its splitting squared. Rashba's pattern makes up 100% of the spins' squared length, with the same weights.", "The remaining notes are on the crystal's structure and ground state.", "Another structure of this formula, one from the Materials Project in space group Cm, lies 28 meV per atom below the crystal."]}, "run_times": {"this_property": ["r²SCAN single point, 2 runs (10 atoms): 7 s (72 k-points) and 14 s (294 k-points) on 4 vCPUs (Intel Xeon).", "r²SCAN single point with band energies, 2 runs (10 atoms, 72 k-points): 7 s (bands at 16 k-points) and 17 s (bands at 64 k-points) on 4 vCPUs (Intel Xeon).", "r²SCAN+SOC single point with band energies (10 atoms, 72 k-points, with a search for the band edges over many further k-points): 21 s on 16 vCPUs (AMD EPYC).", "Together these used 8.6 vCPU-minutes."]}}